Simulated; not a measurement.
{"formula": "Bi4O7", "space_group": "P-1", "property": "Seebeck coefficient against doping and temperature", "of": {"carriers": "electrons"}, "method": {"name": "Boltzmann equation at a constant relaxation time, on r²SCAN's bands with spin–orbit coupling", "program": "The DFT code and BoltzTraP2 26.3.1"}, "notes": ["BoltzTraP2 interpolated the bands from 287 k-points that symmetry leaves distinct, and misses further points near the edges by about 1 meV.", "Each mass is that of one parabolic band with as many electrons and the same conductivity or Seebeck coefficient.", "The values without an axis are for grains of all orientations side by side. In so low a symmetry the axes are the conductivity's principal ones, which are found anew at each doping and temperature.", "While one sign of carrier conducts, the coefficient depends on how the relaxation time changes with energy, and not on its length. The second set of values has scattering in proportion to the density of states, which in doped crystals missed measurements by more, nearly always falling short, and sometimes had the wrong sign.", "The highest power factor is sought among the dopings of 10¹⁷ to 10²¹ per cm³ that give the coefficient the carriers' own sign, and leave the Fermi level within 0.5 eV of the gap.", "Doping only moves the Fermi level in the static crystal's bands, which is crude at 10²¹ per cm³. Phonon drag and polarons are left out, and whether the crystal can be so doped or so heated isn't calculated.", "The remaining notes are on the crystal's structure and ground state.", "The gap in r²SCAN is typically 20 to 30% too narrow, by our tests."], "caution": "Some of these results are doubtful; see the notes after them.", "values": {"net_doping_per_cm3": [1e+18, 1e+19, 1e+20, 1e+21], "seebeck_coefficient_microvolt_per_K": {"300 K": [-540, -343, -156, -36], "600 K": [-622, -424, -230, -67], "900 K": [-667, -471, -274, -92]}, "seebeck_coefficient_with_scattering_by_density_of_states_microvolt_per_K": {"300 K": [-498, -301, -118, 19], "600 K": [-572, -374, -179, -4], "900 K": [-616, -419, -222, -37]}, "seebeck_coefficient_by_axis_microvolt_per_K": {"best conducting": {"300 K": [-534, -337, -150, -30], "600 K": [-615, -417, -223, -61], "900 K": [-662, -465, -269, -90]}, "second": {"300 K": [-540, -342, -155, -36], "600 K": [-618, -420, -226, -69], "900 K": [-660, -464, -268, -91]}, "third": {"300 K": [-568, -370, -179, -48], "600 K": [-653, -455, -259, -77], "900 K": [-690, -496, -298, -98]}}, "conductivity_over_relaxation_time_1e18_per_ohm_m_s": {"300 K": [0.022, 0.22, 2.2, 14], "600 K": [0.019, 0.19, 1.8, 12], "900 K": [0.014, 0.14, 1.4, 9.5]}, "conductivity_over_relaxation_time_by_axis_1e18_per_ohm_m_s": {"best conducting": {"300 K": [0.039, 0.39, 3.7, 21], "600 K": [0.031, 0.31, 2.9, 18], "900 K": [0.023, 0.23, 2.2, 14]}, "second": {"300 K": [0.019, 0.19, 1.8, 12], "600 K": [0.016, 0.16, 1.5, 9.5], "900 K": [0.012, 0.12, 1.1, 7.6]}, "third": {"300 K": [0.0091, 0.092, 0.99, 9.2], "600 K": [0.0096, 0.096, 0.97, 7.9], "900 K": [0.0084, 0.084, 0.82, 6.4]}}, "undoped_seebeck_coefficient_microvolt_per_K": {"900 K": -494}, "undoped_seebeck_coefficient_with_scattering_by_density_of_states_microvolt_per_K": {"900 K": -786}, "undoped_seebeck_coefficient_by_axis_microvolt_per_K": {"best conducting": {"900 K": -657}, "second": {"900 K": -305}, "third": {"900 K": -395}}, "undoped_conductivity_over_relaxation_time_1e18_per_ohm_m_s": {"900 K": 0.001}, "undoped_conductivity_over_relaxation_time_by_axis_1e18_per_ohm_m_s": {"best conducting": {"900 K": 0.0015}, "second": {"900 K": 0.00088}, "third": {"900 K": 0.00073}}, "undoped_carriers_of_each_sign_per_cm3": {"900 K": 5.6e+16}, "fermi_level_above_the_conduction_band_bottom_eV": {"300 K": [-0.1, -0.04, 0.04, 0.21], "600 K": [-0.26, -0.14, -0.01, 0.18], "900 K": [-0.45, -0.27, -0.08, 0.15]}, "conductivity_mass_in_electron_masses": {"300 K": [1.3, 1.3, 1.3, 2.0], "600 K": [1.5, 1.5, 1.6, 2.4], "900 K": [2.0, 2.0, 2.0, 3.0]}, "seebeck_mass_in_electron_masses": {"300 K": [1.4, 1.4, 1.4, 1.2], "600 K": [1.4, 1.4, 1.3, 1.1], "900 K": [1.3, 1.3, 1.3, 1.1]}, "highest_power_factor_over_relaxation_time_1e10_W_per_m_K2_s": {"300 K": 5.3, "600 K": 11, "900 K": 13}, "doping_at_that_power_factor_per_cm3": {"300 K": 1e+20, "600 K": 2e+20, "900 K": 3e+20}, "seebeck_coefficient_at_that_power_factor_microvolt_per_K": {"300 K": -153, "600 K": -170, "900 K": -183}, "gap_of_these_bands_eV": 1.49}, "structure": {"cell": {"a": 6.768, "b": 7.008, "c": 7.817, "alpha": 72.69, "beta": 88.8, "gamma": 76.67}, "sites": [["Bi", "1a", 0, 0, 0], ["Bi", "1b", 0, 0, 0.5], ["Bi", "2i", 0.2631, 0.4889, 0.3807], ["Bi", "2i", 0.2739, 0.5193, 0.875], ["Bi", "2i", 0.4837, 0.0065, 0.7586], ["O", "2i", 0.1113, 0.9113, 0.7733], ["O", "2i", 0.1017, 0.6817, 0.535], ["O", "2i", 0.1063, 0.6836, 0.1304], ["O", "2i", 0.2861, 0.0463, 0.4372], ["O", "2i", 0.2844, 0.068, 0.0234], ["O", "2i", 0.4758, 0.3759, 0.6907], ["O", "2i", 0.4739, 0.3387, 0.132]], "relaxed_in": "r²SCAN", "starting_structure": "a measured one from the Crystallography Open Database"}, "ground_state": {"method": "r²SCAN", "program": "dft", "energy_above_hull_meV_per_atom": 0, "magnetic_order": "none"}, "notes_on_the_results": {"notes": ["The bands have a gap of 1.49 eV, against a gap of 1.53 eV without spin–orbit coupling.", "Within 0.3 eV of their bottom, the conduction bands have minima at the zone-boundary point k = (0.5, 0.5, 0) (one valley). Here k is in the reciprocal axes of the conventional cell. Valleys with a barrier of under 15 meV between them count as one.", "The undoped values hang on the gap, and the coefficient above all on the assumption that electrons and holes have the same relaxation time. At 900 K they hold only for a perfect crystal, since a real one's defects can outnumber so few carriers. At 900 K the coefficient can be tens of μV/K off, since the sums count no state over 18 kT from the Fermi level. At 300 and 600 K the gap is too wide for the sums to give them."], "on_the_method": {"known_error": "In our only tests with gaps over 1 eV in r²SCAN, on three oxides and TiCoSb, whose gaps reach 2.2 eV, it fell short of all 14 measured coefficients, typically by a third."}}, "run_times": {"this_property": ["r²SCAN+SOC single point with band energies, 3 runs (22 atoms, 36 k-points): from 48 s (bands at 61 k-points) to 94 s (bands at 133 k-points) on 16 vCPUs (AMD EPYC), summing to 3.8 min.", "BoltzTraP2, band interpolation and Boltzmann transport (22 atoms, 10 bands, 287 irreducible k-points): 4 s on 4 vCPUs (AMD EPYC).", "BoltzTraP2, band interpolation and search for valleys (22 atoms, 10 bands, 287 irreducible k-points): 3 s on 4 vCPUs (AMD EPYC).", "Together these used 62 vCPU-minutes."]}}